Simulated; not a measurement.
{"molecule": "MoO2MeCl", "what": "The cross section and rate for the ionisation of chloro(methyl)dioxomolybdenum by electrons, with its polarisability, in the gas", "formula": "CH3ClMoO2", "ligands": {"Me": "methyl"}, "about": "Each species is calculated as one molecule in vacuum, in its lowest form found. Molecules are chosen to fill series, and some have never been made.", "series": ["The ions of MoO2ClX, in the gas", "The ions of MoOₙMeCl, in the gas"], "method": {"structure": "The lowest form found of the neutral, a singlet, from starts that the learned potential OrbMol-v2 proposed. It was relaxed in ωB97X-D3(BJ), in PySCF.", "cross_section": "The binary-encounter-Bethe (BEB) model of Kim and Rudd (Phys. Rev. A 50, 3954), a formula with no fitted constant, on the binding and kinetic energies of Hartree–Fock orbitals from PySCF 2.15.1. Those are in def2-TZVP. The level with the largest share (99%) of the orbital that ωB97X-D3(BJ)'s ion lacks is moved to ωB97M-V's vertical ionisation energy, as is any that lies above that, and the others keep Hartree–Fock's energies, which are often too deep. The rates depend strongly on those levels, so they're rougher than the peak. It's the total over all the ions that a collision gives, but leaves out excitation followed by autoionisation. Orbitals of like energies are listed together. Atoms beyond Ne have that basis uncontracted, and SBKJC core potentials, after Huo and Kim (Chem. Phys. Lett. 319, 576). Ionisation from those cores is left out.", "on_G₀W₀'s_levels": "The same sum, on ωB97X-D3(BJ)'s orbitals in that basis, with their binding energies from PySCF's G₀W₀ (density-fitted, by analytic continuation), and with no level moved. Each estimates a band of the photoelectron spectrum, without spin–orbit coupling, though beyond about 20 eV a real band often breaks up into satellites. Levels that DFT puts deeper than 40 eV only keep DFT's energies, and are marked so. A level's make-up is Löwdin's, in the free atoms' orbitals.", "dipole_and_polarisability": "ωB97M-V without its VV10 term, in PySCF, with all electrons in x2c-TZVPPall and diffuse functions. The polarisability is the electronic part alone, from the dipole in small static fields."}, "checks_against_measurements": ["On 1 measured peak cross section of a transition metal's compound, BEB on Hartree–Fock's levels is off by 0.30 Å² (2.0%), but that is too few to judge. BEB on G₀W₀'s levels is off by 9.7%.", "The rates, and the cross sections away from the peak, aren't checked.", "On 23 measured first photoelectron bands of transition metals' compounds (mostly closed shells), G₀W₀ is off by a mean of 0.25 eV (2.6%) and at most 0.7 eV, which passes the limit of 5% that was set beforehand. Their deeper levels aren't checked.", "On 16 measured polarisabilities (of hydrides, halides, three metallocenes and OsO4), ωB97M-V is off by a mean of 0.31 Å³ (3.6%), which passes the limit of 6% that was set beforehand, as do its trends. It had no case like this one, so this counts as unchecked."], "doubts": ["Some of these results are doubtful; see the notes after them."], "vertical_ionisation_energy_eV": {"ωB97M-V": 11.48, "PBE0-D3(BJ)": 11.27, "r²SCAN-D4": 11.06, "B2GP-PLYP-D3(BJ)": 11.86, "CCSD(T)": 11.37}, "Hartree–Fock_orbitals_[binding_eV,kinetic_eV,electrons]": [[12.6, 40.8, 2, "moved to the ionisation energy"], [13.2, 34.5, 2], [13.4, 29.5, 2], [13.7, 58.0, 2], [14.2, 44.4, 2], [15.2, 45.5, 4], [15.9, 43.6, 2], [16.6, 29.0, 2], [16.6, 41.2, 2], [17.3, 53.1, 4], [26.4, 34.2, 2], [30.1, 16.1, 2], [34.4, 83.0, 4], [55.3, 50.5, 4], [56.1, 49.6, 2], [86.8, 33.1, 2], [306.3, 435.9, 2], [560.9, 794.6, 4]], "BEB_cross_section_Å²": {"12 eV": 0.0415, "15 eV": 0.616, "20 eV": 2.98, "30 eV": 6.8, "50 eV": 10.3, "70 eV": 11.4, "100 eV": 11.5, "200 eV": 9.61, "500 eV": 5.87, "1000 eV": 3.61}, "its_peak": {"eV": 86, "Å²": 11.6}, "BEB_rate_coefficient_for_Maxwellian_electrons_m³_per_s": {"kT = 2 eV": {"value": 9.5e-17, "with_the_methods'_highest_and_lowest_ionisation_energies": [8.7e-17, 1.1e-16]}, "kT = 3 eV": {"value": 1.1e-15, "with_the_methods'_highest_and_lowest_ionisation_energies": [1.1e-15, 1.2e-15]}, "kT = 5 eV": {"value": 1e-14, "with_the_methods'_highest_and_lowest_ionisation_energies": [9.9e-15, 1e-14]}, "kT = 10 eV": {"value": 6.5e-14, "with_the_methods'_highest_and_lowest_ionisation_energies": [6.4e-14, 6.6e-14]}}, "on_G₀W₀'s_levels": {"G₀W₀_levels_[binding_eV,kinetic_eV,electrons,make-up]": [[11.5, 42.9, 2, "51% C 2p, 31% O 2p"], [11.8, 60.0, 2, "83% O 2p"], [12.3, 32.7, 2, "76% Cl 3p"], [12.3, 36.7, 2, "69% Cl 3p, 29% O 2p"], [12.9, 47.9, 2, "54% O 2p, 28% Cl 3p"], [13.6, 42.9, 2, "32% Cl 3p, 27% O 2p"], [13.9, 47.0, 2, "40% O 2p, 22% C 2p"], [14.3, 43.4, 2, "30% O 2p, 27% Cl 3p"], [14.8, 53.4, 2, "48% O 2p, 31% Mo 4d"], [15.1, 52.9, 2, "55% O 2p, 35% Mo 4d"], [15.2, 31.0, 2, "42% C 2p, 24% H 1s"], [15.4, 40.8, 2, "32% C 2p, 26% O 2p"], [22.9, 35.0, 2, "52% C 2s, 40% H 1s"], [25.1, 16.4, 2, "90% Cl 3s"], [28.5, 84.5, 4, "82% O 2s"], [48.9, 50.0, 6, "95% Mo 4p", "DFT's"], [75.9, 33.1, 2, "95% Mo 4s", "DFT's"], [280.1, 435.5, 2, "99% C 1s", "DFT's"], [524.3, 793.8, 4, "100% O 1s", "DFT's"]], "BEB_cross_section_Å²": {"12 eV": 0.0505, "15 eV": 1.18, "20 eV": 4.27, "30 eV": 8.6, "50 eV": 12.4, "70 eV": 13.5, "100 eV": 13.4, "200 eV": 11.1, "500 eV": 6.68, "1000 eV": 4.09}, "its_peak": {"eV": 82, "Å²": 13.6}, "BEB_rate_coefficient_for_Maxwellian_electrons_m³_per_s": {"kT = 2 eV": 1.6e-16, "kT = 3 eV": 1.8e-15, "kT = 5 eV": 1.4e-14, "kT = 10 eV": 8.4e-14}, "agreement": "Its first level, at 11.49 eV, is within 1% of ωB97M-V's vertical ionisation energy. Its peak is 17% above that on Hartree–Fock's levels, and its rate at kT = 3 eV is 56% above theirs."}, "in_ωB97M-V": {"dipole_moment_D": 2.46, "mean_polarisability_Å³": 10.6}, "atoms_in_ωB97X-D3(BJ)_Å": "Mo 0.000 0.000 0.000; O -0.415 -1.538 -0.480; O -0.466 1.068 -1.187; C -1.206 0.421 1.656; H -1.008 1.447 1.979; H -0.949 -0.280 2.455; H -2.263 0.315 1.406; Cl 2.169 0.200 0.579", "notes_on_the_results": {"doubts": ["In the reference determinant of B2GP-PLYP-D3(BJ), MoO2MeCl⁺ at the neutral's structure is a mixture of spins (⟨S²⟩ is 1.04, against 0.75 for a pure doublet), which makes B2GP-PLYP-D3(BJ) less sure."]}, "run_times": ["ωB97X-D3(BJ) relaxations of a neutral species, with its vibrations, and its single points in four functionals and with spin–orbit coupling, and its ions at that structure, its Hartree–Fock orbitals and its dipole in small fields, in PySCF (8 atoms): 819 s on 4 vCPUs (Intel Xeon).", "ωB97X-D3(BJ) single points of a neutral and its cation, with the neutral's Hartree–Fock orbitals and G0W0 levels, in PySCF (8 atoms): 90 s on 4 vCPUs (Intel Xeon)."]}